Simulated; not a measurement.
{"title": "Diffusion of Os through ZrB₂, by Zr vacancies", "series": ["Guests in ZrB₂, on the Zr site", "Os in conducting borides, oxides and phosphides, on a metal's site"], "method": "Plane-wave PAW DFT in our DFT code, in a neutral periodic cell of the ideal crystal, of fixed size, at 0 K, with no zero-point energy or spin–orbit coupling. The learned potential PET-OMat-S 1.0 proposed starting structures, and gives none of the values. r²SCAN relaxed them with quicker settings: a 2×2×2 k-mesh, a smearing of 0.2 eV, coarser grids, larger cores for a host's late metals, and plane waves that fade out around 390 eV. r²SCAN's energies are single points at those structures, on a 5×5×5 mesh (interpolated from a coarser one) with that cutoff at 570 eV and a search for lower electronic and magnetic states, and are extrapolated from a smearing of 0.1 eV to none. PBEsol, RPBE and optB86b-vdW gave single points on the coarse mesh, with spin only where r²SCAN has moments and with those structures stretched to each one's own lattice, and take r²SCAN's correction for the mesh.", "search": "The potential found 13 forms and tried 104 paths between them. r²SCAN then made 28 relaxations, screened the saddles that could matter by single points, and made 15 climbing-image elastic bands, from bent starts. No saddle's vibrations were calculated. The search allows one vacancy, within 5.8 Å of the guest, and at most one host atom on a wrong site, so it leaves out clusters of vacancies. This is diffusion through the perfect lattice, while in a real film grain boundaries are often much faster.", "definitions": "The migration barrier is the highest saddle of the lowest path found on which the guest can travel without end, over the defect's lowest form. The pair has to travel as a whole, so the vacancy must also get round the guest, or leave it and come back. A binding energy is positive where the two attract. The activation energies are the highest saddle over the lone guest on its site, with and without the cost of making the vacancy, and hold at low temperature while few guests are paired. But where a vacancy costs less than the binding energy, most guests on these sites are paired in equilibrium, so the one with equilibrium vacancies counts from the pair, and equals the migration barrier. Clusters aren't allowed for. A guest that prefers another sort of site has to pay that difference too. A removed host atom goes to a reservoir at either of two limits. Each is where the host meets that pure element (hexagonal close-packed Zr; α-rhombohedral B) or, if that comes first, where the other element's vacancies cost nothing. Each method has its own limits, which are named as in r²SCAN. These are outer bounds, which ignore antisites, the host's other compounds and any that the guest would form. A relaxation volume is by how much the defect would swell the crystal at a fixed shape (which the bulk modulus also assumes), and directions are on the conventional cell's three axes.", "known_errors": "Against measurements, the main method's activation energies with equilibrium vacancies, taken at a pure element's chemical potential or midway between the two and not at these records' narrower limits, were 51% off on average (2.25 eV, and at worst 101% too high, for Mo in MoSi₂) for 10 cases in TiC, ZrC, NbC, NiAl, MoSi₂, TiSi₂, CoSi₂ and TiN, and 9 were too high. That misses our mark for the values. The other functionals erred alike. The cell's size and the search's limits explain a part. The rest, which wasn't tested, is probably that real samples are off stoichiometry, and diffuse by clusters of defects or along boundaries. So diffusion in a real film may be many decades faster. The barrier wasn't checked apart from the other terms. In tests, a final mesh 1.6 times as dense moved 9 barriers by 0.01 eV on average (0.4% of their size, and 0.03 eV at most), and 21 vacancies' formation energies by 0.03 eV on average (1.4% of their size, and 0.13 eV at most). Cells of twice the size moved 14 barriers by 0.09 eV on average (3.0% of their size, and 0.39 eV at most), and 12 vacancies' formation energies by 0.07 eV on average (2.3% of their size, and 0.29 eV at most). VASP in our DFT code's place moved 7 barriers by 0.01 eV on average (0.3% of their size, and 0.02 eV at most), and 4 vacancies' formation energies by 0.01 eV on average (0.3% of their size, and 0.02 eV at most). The search can miss a lower path or form. Of 53 routes that a test searched again, twice as hard and with other potentials, 4 ended with a saddle or a resting form over 0.1 eV lower, and 2 with one that much higher, by up to 23% of the barrier. Binding energies are less sure in proportion. The denser mesh moved 7 of them by 0.03 eV on average (9% of their size, and 0.06 eV at most), and the larger cells moved 10 by 0.04 eV (10%, and 0.14 eV at most).", "host": {"name": "ZrB₂", "structure": "AlB₂ type", "space_group": "P6/mmm (191)", "r²SCAN lattice constants, Å": [3.168, 3.168, 3.551], "r²SCAN bulk modulus, GPa": 243, "supercell": "192 sites, at least 12.67 Å from their images", "formation energy, eV per atom": {"r²SCAN": -1.07, "PBEsol": -1.08, "RPBE": -1.0, "optB86b-vdW": -1.05}, "r²SCAN mean Bader charges, e": {"Zr": 1.65, "B": -0.83}, "r²SCAN chemical potentials, in eV from the pure elements'": {"Zr-rich": {"Zr": 0.0, "B": -1.6}, "B-rich": {"Zr": -3.2, "B": 0.0}}}, "values": {"migration barrier, eV": {"r²SCAN": 5.14, "PBEsol": 5.45, "RPBE": 5.07, "optB86b-vdW": 5.24}, "vacancy's formation energy, eV": {"against pure Zr": {"r²SCAN": 5.22, "PBEsol": 5.71, "RPBE": 5.01, "optB86b-vdW": 5.4}, "Zr-rich": {"r²SCAN": 5.22, "PBEsol": 5.71, "RPBE": 5.01, "optB86b-vdW": 5.4}, "B-rich": {"r²SCAN": 2.03, "PBEsol": 2.47, "RPBE": 2.02, "optB86b-vdW": 2.24}}, "activation energy with equilibrium vacancies, eV": {"Zr-rich": {"r²SCAN": 9.53, "PBEsol": 10.29, "RPBE": 9.26, "optB86b-vdW": 9.79}, "B-rich": {"r²SCAN": 6.33, "PBEsol": 7.04, "RPBE": 6.27, "optB86b-vdW": 6.63}}, "binding energy of the lowest pair, eV": {"r²SCAN": 0.84, "PBEsol": 0.87, "RPBE": 0.83, "optB86b-vdW": 0.84}, "activation energy at a fixed concentration of vacancies, eV": {"r²SCAN": 4.31, "PBEsol": 4.58, "RPBE": 4.25, "optB86b-vdW": 4.4}, "r²SCAN binding energy of a pair 5.49 Å apart, partly with the quicker settings, eV": 0.16, "the path's highest hop that moves the guest": {"in which": "the guest moves 2.96 Å", "its top over the lowest pair, eV": {"r²SCAN": 4.23, "PBEsol": 4.84, "RPBE": 4.3, "optB86b-vdW": 4.55}}, "directions": "That barrier is for travel within the (0 0 1) plane or any equivalent. A vacancy that goes further than 5.8 Å from the guest wasn't tried, and might open more directions at that barrier.", "migration barrier in all three dimensions (an upper bound), eV": {"r²SCAN": 7.35, "PBEsol": 8.0, "RPBE": 7.26, "optB86b-vdW": 7.74}, "agreement": "r²SCAN, PBEsol, RPBE and optB86b-vdW put the migration barrier from 5.07 to 5.45 eV, a spread of 7% of r²SCAN's value."}, "rates": {"about": "Each is log₁₀ of a rate in s⁻¹, as ν exp(−E/kT) with that functional's energy. ν is 5.3 THz, the frequency in a sine-shaped well of the limiting hop's r²SCAN height, length and mass. That leaves out the entropy and the number of equivalent hops, which can add two or more decades, and an error of 0.1 eV is 0.75 decades at 400 °C.", "one pair's passages over the highest saddle": {"100 °C": {"r²SCAN": -56.8, "PBEsol": -60.9, "RPBE": -55.8, "optB86b-vdW": -58.1}, "400 °C": {"r²SCAN": -25.8, "PBEsol": -28.1, "RPBE": -25.3, "optB86b-vdW": -26.5}, "800 °C": {"r²SCAN": -11.4, "PBEsol": -12.9, "RPBE": -11.1, "optB86b-vdW": -11.9}}}, "the lowest form, in r²SCAN": {"form": "The guest is on a site of Zr, 0.1 Å from its centre. Empty site: Zr (3.1 Å from the guest).", "guest's nearest atoms' distances, Å": {"B": [2.44, 2.44, 2.44, 2.44, 2.51, 2.51, 2.51, 2.51, 2.6, 2.6, 2.6, 2.6], "Zr": [3.08, 3.09]}, "guest's Bader charge, e": 0.15, "guest's Bader volume, Å³": 16.6, "guest's moment, μB": 0.0, "relaxation volume, Å³": -10.6, "atoms around the guest (x y z from it, Å)": "B 1.51 -0.84 -1.73; B -0.03 -1.73 -1.73; B -0.03 -1.73 1.73; B 1.51 -0.84 1.73; B 1.50 0.97 -1.77; B -1.59 -0.81 -1.77; B 1.50 0.97 1.77; B -1.59 -0.81 1.77; B -1.61 0.99 -1.78; B -0.05 1.89 -1.78; B -1.61 0.99 1.78; B -0.05 1.89 1.78; Zr 3.08 0.05 0.00; Zr -1.59 -2.65 0.00; Zr -3.20 0.09 0.00; Zr 1.52 2.82 0.00; Zr -1.62 2.81 0.00"}, "the highest saddle, in r²SCAN": {"on a hop in which": "an atom of Zr moves 3.07 Å", "that atom's nearest atoms' distances, Å": {"B": [2.18, 2.18, 2.41, 2.41, 2.67, 2.68, 2.68, 2.69], "Os": [2.64]}, "guest's nearest atoms' distances, Å": {"B": [2.29, 2.3, 2.4, 2.41, 2.41, 2.42, 2.68, 2.69, 2.7, 2.71], "Zr": [2.64, 2.87, 2.88]}, "guest's Bader charge, e": -0.23, "guest's Bader volume, Å³": 16.4, "guest's moment, μB": 0.0, "relaxation volume, Å³": -2.0, "atoms around the guest (x y z from it, Å)": "B 0.01 1.45 1.78; B 0.01 1.45 -1.79; B -1.53 0.52 1.77; B 1.55 0.51 1.77; B -1.53 0.51 -1.79; B 1.55 0.51 -1.79; Zr 0.00 -2.64 -0.02; B -1.50 -1.33 1.77; B 1.52 -1.34 1.77; B -1.50 -1.34 -1.80; B 1.52 -1.34 -1.80; Zr -1.58 2.39 -0.01; Zr 1.60 2.39 -0.01; B 0.01 -2.26 2.13; Zr -3.08 -0.43 -0.01; B 0.01 -2.26 -2.16; Zr 3.10 -0.43 -0.01"}, "path": {"about": "Energies here are r²SCAN's with the quicker settings, over form A, which is the lowest with the final ones. These hops can be repeated without end, and each round advances the guest by 1.58 Å along [1 1 0] on average.", "forms": {"A": {"energy, eV": 0.0, "form": "The guest is on a site of Zr, 0.1 Å from its centre. Empty site: Zr (3.1 Å from the guest)."}}, "hops": [{"from": "A", "to": "A", "in which": "an atom of Zr moves 3.07 Å", "top, eV": 5.05}, {"from": "A", "to": "A", "in which": "the guest moves 2.96 Å", "top, eV": 4.06}]}, "run_times": ["r²SCAN relaxation of the perfect supercell, in our DFT code (192 atoms): 78 s on 16 vCPUs (AMD EPYC).", "r²SCAN single points at the full cutoff, on the fine mesh with a search for lower electronic states, and on the coarse mesh, in our DFT code, 8 runs (191 to 192 atoms): 32 to 55 s each on one H100.", "single points in PBEsol, RPBE, optB86b-vdW, in our DFT code, 4 runs (191 to 192 atoms): 13 to 57 s each on one H100.", "relaxations of a reference crystal or molecule in each functional, in our DFT code, 8 runs (2 to 36 atoms): 12 to 83 s each on 8 vCPUs (AMD EPYC, Intel Xeon).", "a search for forms and paths with the learned potential PET-OMat-S 1.0, which only proposes structures (191 atoms): 2,352 s on 8 vCPUs (Intel Xeon).", "a stretch of the search for the lowest path, which is many r²SCAN relaxations and elastic bands, in our DFT code (191 atoms): 1,492 s on one H100.", "a search for single sites' forms with the learned potential PET-OMat-S 1.0, which only proposes structures, 2 runs (191 to 192 atoms): 180 to 496 s each on 4 vCPUs (AMD EPYC, Intel Xeon).", "r²SCAN relaxations of one site, in our DFT code, 2 runs (191 to 192 atoms): 77 to 321 s each on 8 vCPUs (AMD EPYC, AMD EPYC 9755)."]}